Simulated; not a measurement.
{"title": "OH• taking H from (*C)₃CH, on diamond(111), with one H on each top C atom", "sort": "abstraction by a radical", "process": "chemical etching, by neutral molecules or atoms in a vacuum, with no ions, light or solvent", "equation": "(*C)₃CH + OH(g) → (*C)₃C• + H₂O(g)", "notation": "A star marks an atom that is bound to the rest of the solid, a dot a dangling bond, and (g) one molecule or atom in the gas.", "surface": "diamond(111), with one H on each top C atom.", "molecules": ["OH, hydroxyl radical"], "series": [{"series": "A radical takes an atom from the surface (the surface: diamond(111), with one H on each top C atom; the site: 1; the bond: to H; the atom's end groups: H; the atom's bonds to the solid: 3)", "what_changes": "the etchant", "here": "OH"}, {"series": "A radical takes an atom from the surface (the etchant: OH; the atom's end groups: H; the atom's bonds to the solid: 3; the kind of bond: an end group's)", "what_changes": "the surface and its site", "here": "diamond(111), with one H on each top C atom; site 1; (*C)₃CH; bond to H"}], "method": {"slab": "The slab was cut from the bulk crystal, with 3 bilayers and an H-capped back. The lowest bilayer and its H are held. For this record DFT relaxed all but the 48 held atoms of the slab's 128 (C₉₆H₃₂), in a periodic cell of 10.06 by 10.06 Å at 120° (0.88 nm²) that is 22.5 Å high.", "dft": "Plane-wave PAW DFT, with a cutoff of 540 eV (around which the plane waves fade out), a 2×2 mesh of k-points shifted from Γ by 0.5 and 0.5 of a step, Gaussian smearing of 0.01 eV and a dipole correction. Each gas is one molecule in a box, at the same cutoff. Structures were converged on r²SCAN+rVV10's own forces, to 0.03 eV/Å unless a doubt says otherwise, by our optimiser, in which a learned potential only chooses the next point. Each energy is then a single point with a search for lower electronic states, magnetic ones included. The values in HSE06-D3(BJ), rev-vdW-DF2, RPBE and ωB97M-V are such single points on r²SCAN+rVV10's structures, and not those methods' own minima or saddles. RPBE has no dispersion term, so can put a state that dispersion binds, as it does a large adsorbed molecule, far too high.", "search": "Paths were searched with the potential PET-MAD (PET-MAD-S 1.6, learned from r²SCAN without spin), with D3(BJ) added. From 1 choice of reacting atoms it relaxed 99 poses with the bonds half made, tried to climb from 5 of them to saddles, and drove the bonds from 10 other starts, and found 15 paths, repeats included. One of the lowest paths was then tried in DFT. A lower path, or another reaction altogether, may exist. Any barrier between the gas and the path's start wasn't searched for in DFT. Beside those counts, a second search from 25 new starts, with another learned potential, offered DFT one further path. The lowest product was also sought by a second search, from new starts.", "clusters": "A value “on a cluster” is the slab's in ωB97M-V, plus the named method's less ωB97M-V's on C4H11O, which is cut from each structure around the reacting atoms, with H on its 9 cut bonds. A gas is its own cluster. Those runs are the DFT code's, all-electron and scalar-relativistic, with the functionals in x2c-TZVPPall with added diffuse functions, and with no counterpoise correction. CCSD(T) is on restricted Hartree–Fock orbitals, with a frozen core and frozen natural orbitals, in x2c-TZVPPall, and MP2 adds the step to x2c-QZVPPall with diffuse functions, without extrapolating. Whatever the cluster leaves out, such as most of a molecule's binding by dispersion, stays the hybrid's. As a test of the cut, the change from r²SCAN+rVV10 to ωB97M-V in the reaction energy differs by 0.03 eV between cluster and slab, or 4% of that value.", "zero_point_terms": "They are harmonic, from the vibrations of 7 atoms at and around the reacting bonds, with all the others held.", "warnings": "The optimiser's points go through the program's interface for dynamics, which can warn of a trajectory's energy whenever the search jumps to an unrelated structure. A real change of electronic state at a given structure shows against its single point, and is then listed as a doubt."}, "known_errors": ["For five abstractions of H from silanes and germane by H or Br atoms in the gas, whose measured activation energies are 0.03 to 0.22 eV, r²SCAN+rVV10 and HSE06-D3(BJ) gave no barrier, and CCSD(T) on r²SCAN+rVV10's paths was 67% too low, so all missed our mark.", "In a random 44 steps with a whole barrier, a harder search from another seed moved that by a mean 0.04 eV (3%), and lowered no highest saddle by over 0.05 eV, but in two it found only a barrier 0.3 or 0.5 eV (5 or 48%) higher. Of eight with a partial or stray path, it lowered one by 1.05 eV (75% of those barriers' mean). Of 11 with no barrier, it gave a saddle in one. ", "Energies are electronic ones, extrapolated to no smearing, with no zero-point, thermal or entropy terms and no spin–orbit coupling. They hold for this slab and coverage, and the slab's size wasn't varied for this case."], "doubts": ["Semilocal DFT spreads an unpaired electron too widely, which usually lowers a radical's barriers, and can remove them."], "reacting_bonds": {"mechanism_searched": "The radical takes H from C, and leaves with it.", "site_and_mechanism": "directly", "bonds_to_form": ["O129–H113"], "bonds_to_break": ["C81–H113"]}, "outcome": "No barrier was found along this path. DFT followed it downhill to the reacted state. It starts 0.35 eV below the reactants apart, with the gas's nearest atom 2.4 Å from one of the surface's. The step's largest rise is from the path's end to the products apart.", "values": [{"quantity": "barrier from the path's start to its end", "definition": "No saddle was found, in r²SCAN+rVV10. The other methods didn't test that.", "eV": {"r²SCAN+rVV10": 0.0}}, {"quantity": "largest rise", "definition": "Each method's own largest rise from one state to a later one, between the reactants and the products, among the states that it calculated. In r²SCAN+rVV10 it's from the path's end to the products apart.", "eV": {"r²SCAN+rVV10": 0.34, "CCSD(T) on a cluster": 0.29, "HSE06-D3(BJ)": 0.3, "rev-vdW-DF2": 0.32, "RPBE": 0.06, "ωB97M-V": 0.3}, "agreement": "The slab's 4 methods with dispersion span 0.04 eV, or 12% of r²SCAN+rVV10's value.", "zero_point_term_to_add_eV": {"r²SCAN+rVV10": -0.04}}, {"quantity": "reaction energy", "definition": "The energy of the products apart less that of the reactants apart. It's negative where the step releases energy. The surface after was relaxed from this path's end, and may not be in its lowest form.", "eV": {"r²SCAN+rVV10": -0.88, "CCSD(T) on a cluster": -0.72, "HSE06-D3(BJ)": -0.81, "rev-vdW-DF2": -0.97, "RPBE": -1.0, "ωB97M-V": -0.71}, "agreement": "The slab's 4 methods with dispersion agree on the sign, and span 0.26 eV, or 30% of r²SCAN+rVV10's value. RPBE, without dispersion, has the same sign as r²SCAN+rVV10.", "zero_point_term_to_add_eV": {"r²SCAN+rVV10": 0.01}}, {"quantity": "reaction energy before anything leaves", "definition": "The energy of the path's end less that of the reactants apart.", "eV": {"r²SCAN+rVV10": -1.21, "CCSD(T) on a cluster": -1.01, "HSE06-D3(BJ)": -1.11, "rev-vdW-DF2": -1.29, "RPBE": -1.06, "ωB97M-V": -1.02}, "agreement": "The slab's 4 methods with dispersion agree on the sign, and span 0.27 eV, or 22% of r²SCAN+rVV10's value. RPBE, without dispersion, has the same sign as r²SCAN+rVV10.", "zero_point_term_to_add_eV": {"r²SCAN+rVV10": 0.05}}, {"quantity": "desorption energy of what leaves", "definition": "The energy of the products apart less that of the path's end. It includes the surface's relaxation afterwards, and no barrier to it was searched for.", "eV": {"r²SCAN+rVV10": 0.34, "CCSD(T) on a cluster": 0.29, "HSE06-D3(BJ)": 0.3, "rev-vdW-DF2": 0.32, "RPBE": 0.06, "ωB97M-V": 0.3}, "agreement": "The slab's 4 methods with dispersion agree on the sign, and span 0.04 eV, or 12% of r²SCAN+rVV10's value. RPBE, without dispersion, has the same sign as r²SCAN+rVV10.", "zero_point_term_to_add_eV": {"r²SCAN+rVV10": -0.04}}], "notes": ["A separate search over sites and conformers found no product of this equation alone that lies more than 0.05 eV below this path's."], "states": {"about": "All of these are r²SCAN+rVV10's, unless a key names another method. An atom's number is its place in the cell, and a bonded neighbour is any atom within about 1.3 times the sum of the covalent radii, which at a saddle can be a mere contact. Energies count from the surface before the step, with any arriving gas far away. Stiff vibrations are the harmonic ones above 1300 cm⁻¹, of the atoms around the reacting bonds alone. Atoms' moments are Hirshfeld's. A slab's gap and edges are those of the whole thin slab at its k-points, surface states and underside included, so they aren't the material's own. Those points omit Γ, so they can overstate even the slab's gap, and serve only to compare states. Where a molecule has no bound empty level, its LUMO is a state of its box. The dipole is the whole cell's, and is positive where its positive end is on top.", "in_order": [{"state": "the surface before the step", "is": "a minimum", "lengths_Å": {"C81–H113": 1.1}, "stiff_vibrations_per_cm": [1312, 1316, 2922], "bonded_neighbours_Å": {"C81": "H113 1.10, C80 1.53, C65 1.53, C77 1.53", "H113": "C81 1.10"}, "bader_charges_e": {"C81": 0.02, "H113": -0.04}, "gap_eV": {"r²SCAN+rVV10": 3.38, "HSE06-D3(BJ)": 3.79}, "band_edges_from_the_vacuum_eV": {"r²SCAN+rVV10": {"highest_filled": -3.97, "lowest_empty": -0.59}, "HSE06-D3(BJ)": {"highest_filled": -4.4, "lowest_empty": -0.61}}, "dipole_e_Å": -0.02}, {"state": "the arriving gas", "is": "a molecule of HO", "stiff_vibrations_per_cm": [3717], "bonded_neighbours_Å": {"O129": "H130 0.97"}, "bader_charges_e": {"O129": -0.56}, "moments_muB": {"molecule": 1.0, "O129": 0.96}, "homo_lumo_gap_eV": {"r²SCAN+rVV10": 2.34, "HSE06-D3(BJ)": 4.1}}, {"state": "the path's start", "is": "no minimum, but the point from which DFT's free relaxation began, as the potential's search placed it", "energy_eV": -0.35, "lengths_Å": {"O129–H113": 2.39, "C81–H113": 1.1}}, {"state": "the path's end", "is": "a minimum", "energy_eV": -1.21, "lengths_Å": {"O129–H113": 0.98, "C81–H113": 2.02}, "stiff_vibrations_per_cm": [1631, 3414, 3847], "bonded_neighbours_Å": {"C81": "C77 1.50, C65 1.50, C80 1.50", "H113": "O129 0.98", "O129": "H130 0.96, H113 0.98"}, "bader_charges_e": {"C81": -0.12, "H113": 0.56, "O129": -1.16}, "moments_muB": {"cell": 1.0, "C81": 0.52}, "gap_eV": {"r²SCAN+rVV10": 1.8, "HSE06-D3(BJ)": 2.57}, "dipole_e_Å": -0.25}, {"state": "the surface after the step", "is": "a minimum", "bonded_neighbours_Å": {"C81": "C80 1.50, C65 1.50, C77 1.50"}, "bader_charges_e": {"C81": -0.09}, "moments_muB": {"cell": 1.0, "C81": 0.59}, "gap_eV": {"r²SCAN+rVV10": 2.29, "HSE06-D3(BJ)": 3.02}, "band_edges_from_the_vacuum_eV": {"r²SCAN+rVV10": {"highest_filled": -4.09, "lowest_empty": -1.81}, "HSE06-D3(BJ)": {"highest_filled": -4.49, "lowest_empty": -1.47}}, "dipole_e_Å": -0.09}, {"state": "the leaving gas", "is": "a molecule of H₂O", "lengths_Å": {"O129–H113": 0.96}, "stiff_vibrations_per_cm": [1641, 3811, 3914], "bonded_neighbours_Å": {"H113": "O129 0.96", "O129": "H130 0.96, H113 0.96"}, "bader_charges_e": {"H113": 0.57, "O129": -1.13}, "homo_lumo_gap_eV": {"r²SCAN+rVV10": 7.22, "HSE06-D3(BJ)": 7.97}}]}, "structures": {"about": "Positions in Å of the reacting groups and the atoms that hold them, with the vacuum along +z. The minima and saddles are r²SCAN+rVV10's. The slab is periodic in its plane, so two bonded atoms may be printed a cell apart.", "the path's start": "C65 2.51 5.81 11.22; C77 0.00 5.81 11.21; C80 1.26 3.63 11.22; C81 1.25 5.08 11.71; H113 1.24 5.08 12.81; O129 0.88 4.99 15.17; H130 0.04 5.18 15.61", "the path's end": "C65 2.51 5.81 11.23; C77 0.00 5.81 11.23; C80 1.26 3.63 11.23; C81 1.26 5.08 11.60; H113 1.38 4.99 13.61; O129 1.56 4.87 14.56; H130 0.81 5.29 15.00"}, "run_times": ["search for the step's paths with the learned potential PET-MAD and D3(BJ) (130 atoms): 446 s on 16 vCPUs (Intel Xeon).", "starts for a second search with the learned potential PET-MAD and D3(BJ) (130 atoms): 182 s on 8 vCPUs (AMD EPYC).", "searches for saddles and their ends with a learned potential, and not DFT (130 atoms): 15 s on one shared H100.", "single points on a second search's paths with the learned potential PET-MAD and D3(BJ) (130 atoms): 55 s on 4 vCPUs (AMD EPYC).", "r²SCAN+rVV10 relaxation, with the learned potential PET-MAD choosing the steps, 6 runs (127 to 130 atoms): 100 to 5,121 s each on 16 vCPUs (AMD EPYC, Intel Xeon).", "r²SCAN+rVV10 single point, with a search for lower electronic states, 8 runs (127 to 130 atoms): 69 to 808 s each on 16 vCPUs (AMD EPYC, AMD EPYC 9755, Intel Xeon).", "r²SCAN+rVV10 relaxation of a molecule in the DFT code, with the learned potential PET-MAD choosing the steps, 2 runs (2 to 3 atoms): 23 to 37 s each on 8 vCPUs (AMD EPYC).", "r²SCAN+rVV10 single point of a molecule in the DFT code, with a search for lower electronic states, 2 runs (2 to 3 atoms): 22 to 32 s each on 8 vCPUs (AMD EPYC 9755, Intel Xeon).", "r²SCAN+rVV10 search for saddles and their ends in the DFT code, with the learned potential PET-MAD choosing the steps (130 atoms): 891 s on 16 vCPUs (AMD EPYC).", "search for the lowest product with the learned potential PET-MAD and D3(BJ) (130 atoms): 133 s on 16 vCPUs (AMD EPYC).", "first guesses at the step's saddles with the learned potential PET-MAD and D3(BJ) (130 atoms): 203 s on 16 vCPUs (AMD EPYC).", "relaxations with a learned potential, and not DFT (127 atoms): 10 s on one shared H100.", "checks of the proposed structures with the learned potential PET-MAD and D3(BJ) (130 atoms): 35 s on 8 vCPUs (AMD EPYC).", "rev-vdW-DF2 single point of a molecule in the DFT code, with a search for lower electronic states, 2 runs (2 to 3 atoms): 14 to 16 s each on 8 vCPUs (AMD EPYC).", "RPBE single point of a molecule in the DFT code, with a search for lower electronic states, 2 runs (2 to 3 atoms): 4 to 13 s each on 8 vCPUs (AMD EPYC, Intel Xeon).", "HSE06-D3(BJ) single point of a molecule in the DFT code, with a search for lower electronic states, 2 runs (2 to 3 atoms): 14 to 16 s each on 8 vCPUs (AMD EPYC, Intel Xeon).", "ωB97M-V single point of a molecule in the DFT code, with a search for lower electronic states, 2 runs (2 to 3 atoms): 20 to 46 s each on 8 vCPUs (AMD EPYC).", "rev-vdW-DF2 single point, with a search for lower electronic states (128 atoms): 137 s on 16 vCPUs (AMD EPYC).", "RPBE single point, with a search for lower electronic states (128 atoms): 62 s on 16 vCPUs (Intel Xeon).", "HSE06-D3(BJ) single point, with a search for lower electronic states (128 atoms): 233 s on 16 vCPUs (AMD EPYC).", "ωB97M-V single point, with a search for lower electronic states (128 atoms): 1,322 s on 16 vCPUs (Intel Xeon).", "rev-vdW-DF2 single points on 2 structures in the DFT code, with a search for lower electronic states (130 atoms): 118 s on 16 vCPUs (AMD EPYC).", "RPBE single points on 2 structures in the DFT code, with a search for lower electronic states (130 atoms): 240 s on 16 vCPUs (Intel Xeon).", "HSE06-D3(BJ) single points on 2 structures in the DFT code, with a search for lower electronic states (130 atoms): 481 s on 16 vCPUs (AMD EPYC).", "ωB97M-V single points on 2 structures in the DFT code, with a search for lower electronic states (130 atoms): 2,336 s on 16 vCPUs (Intel Xeon).", "r²SCAN+rVV10 force constants by finite differences in the DFT code, 3 runs (127 to 130 atoms): 366 to 708 s each on 16 vCPUs (AMD EPYC, Intel Xeon).", "r²SCAN+rVV10 force constants by finite differences in the DFT code, 2 runs (2 to 3 atoms): 49 to 70 s each on 8 vCPUs (AMD EPYC).", "single points of a molecule or a capped cluster in HSE06-D3(BJ), ωB97M-V, r²SCAN+rVV10, in a triple-zeta basis, in the DFT code, 5 runs (2 to 16 atoms): 4 to 17 s each on 8 vCPUs (AMD EPYC, Intel Xeon).", "CCSD(T) of a molecule or a capped cluster in a triple-zeta basis, with MP2 in a quadruple-zeta one, in the DFT code, 5 runs (2 to 16 atoms): 5 to 395 s each on 8 vCPUs (Intel Xeon)."]}